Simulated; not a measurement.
{"formula": "Cu2Si", "space_group": "Immm", "property": "surface energy and work function", "of": {"face": "(0 0 1)", "termination": "Cu, with Si at 1.24 Å beneath it as cut"}, "method": {"name": "r²SCAN on a slab", "program": "dft", "known_error": "In our r²SCAN tests, work functions were 0.2 eV too low on average and up to 0.7 (37 faces of 16 crystals), and five elements' mean surface energies within 21% of measurement; compounds' are untested."}, "notes": ["The surface stress is rough: in our test on one face of a metal, it went from 0.8 to 1.9 N/m with the mesh and the thickness.", "The cut breaks 41.4 Cu–Cu (2.55 Å) and 20.7 Cu–Si (2.46 Å) bonds per nm², for the two new faces together.", "The slab is bare and stoichiometric. A learned potential (PET-OMat) chose its cut and starting positions, from which r²SCAN relaxed it. A reconstruction may have been missed, and no other thickness was tried."], "caution": "Some of these results are doubtful; see the notes after them.", "values": {"surface_energy_J_per_m2": 1.39, "work_function_eV": 4.31, "tensile_surface_stress_averaged_over_directions_N_per_m": 1.5, "outer_atoms_move_out_from_slab_middle_A": {"Cu": -0.28}}, "structure": {"cell": {"a": 2.734, "b": 3.537, "c": 7.402}, "sites": [["Cu", "4i", 0, 0, 0.3329], ["Si", "2a", 0, 0, 0]], "relaxed_in": "r²SCAN", "starting_structure": "a calculated one from the Alexandria database", "slab": {"atoms": 24, "thickness_A": 14.8, "surface_cell": {"a": 2.73, "b": 7.07, "gamma": 90.0}}}, "ground_state": {"method": "r²SCAN", "program": "dft", "energy_above_hull_meV_per_atom": 101, "magnetic_order": "none"}, "notes_on_the_results": {"notes": ["Relaxing forms new Cu–Si bonds of 2.51 Å in place of severed ones, and doubles the face's cell.", "It moves Si atoms by up to 1.4 Å, so the values are of a face that has rearranged, and may no longer end as it was cut.", "Another cut of this face gives 1.34 J/m²."]}, "run_times": {"this_property": ["The learned potential PET-OMat, first guess at the structure, which DFT may not use (3 atoms): 9 s on 4 vCPUs (AMD EPYC).", "The learned potential PET-OMat, screening and relaxations of candidate slabs, 3 runs (at most 112 atoms): from 19 s (1 face) to 1.8 min (13 faces) on 16 vCPUs, summing to 2.8 min.", "r²SCAN relaxation in a fixed cell, 4 runs (cell with vacuum): from 16 s (15 atoms, 196 k-points, 4 steps) to 28 s (24 atoms, 84 k-points, 5 steps) on 16 vCPUs (AMD EPYC), summing to 92 s.", "r²SCAN single point, 5 runs: from 20 s (21 atoms, 169 k-points, cell with vacuum) to 38 s (6 atoms, 2,880 k-points) on 16 vCPUs, summing to 2.3 min.", "r²SCAN single point, 2 runs (3 atoms): 22 s (5,070 k-points) and 33 s (8,400 k-points) on 4 vCPUs (AMD EPYC).", "Together these used 1.8 vCPU-hours.", "These runs were for 4 cuts of its faces together."]}}